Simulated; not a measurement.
{"formula": "Y6PdAl2", "space_group": "P4_2/mnm", "property": "electric field gradients and quadrupole couplings", "method": {"name": "r²SCAN", "program": "our DFT code", "known_error": "In our tests on 74 crystals, 83 quadrupole couplings of various elements lay typically 10% from the measured ones, and within 25% four times in five, though small ones can be far off."}, "notes": ["The gradients are for atoms at rest. Vzz is the tensor's principal value of largest size. A coupling is the size of eQVzz/h, for the isotope's tabulated quadrupole moment Q (Stone, IAEA, INDC(NDS)-0833, 2021). A site's number counts its element's sites in the structure's order.", "The gradient at Pd is what is left of large parts that cancel. In our repeats of gradients over 0.3 × 10²¹ V/m² that passed our other checks, our DFT code's and VASP's sizes differed by over a quarter at 3 of 36 sites of Pd and 12 of 55 of Pt."], "caution": "Some of these results are doubtful; see the notes after them.", "structure": {"cell": {"a": 9.796, "c": 4.991}, "sites": [["Y", "4f", 0.3822, 0.3822, 0], ["Y", "8i", 0.0282, 0.3042, 0], ["Pd", "2a", 0, 0, 0], ["Al", "4g", 0.2912, 0.7088, 0]], "relaxed_in": "r²SCAN", "starting_structure": "a calculated one from the Alexandria database"}, "values": {"sites": {"Y1": {"Vzz_1e21_V_per_m2": 4.33, "asymmetry": 0.16}, "Y2": {"Vzz_1e21_V_per_m2": -2.55, "asymmetry": 0.68}, "Pd": {"Vzz_1e21_V_per_m2": -0.5, "asymmetry": 0.67, "isotope": "105Pd", "quadrupole_coupling_size_MHz": 7.97, "highest_NQR_line_MHz": 2.23}, "Al": {"Vzz_1e21_V_per_m2": -0.63, "asymmetry": 0.38, "Vzz_axis": "along c", "isotope": "27Al", "quadrupole_coupling_size_MHz": 2.24, "highest_NQR_line_MHz": 0.653}}}, "ground_state": {"method": "r²SCAN", "program": "our DFT code", "energy_above_hull_meV_per_atom": 71, "magnetic_order": "none"}, "notes_on_the_results": {"notes": ["By Löwdin's projections, Al's p orbital along the axis of Vzz holds 0.91 electrons, and the two across it 0.88 each on average. These counts move charge from anions to cations, so they compare only between sites with like neighbours, and to about 0.03 electron. In our tests an imbalance of under 0.2 electron followed the gradient poorly.", "At Y1, Y2 and Pd, a coarser mesh of k-points may change the gradient by up to a quarter, or by 0.04 × 10²¹ V/m² where it is small."]}, "run_times": {"this_property": ["Our DFT code, r²SCAN single point with electric field gradients, 2 runs (18 atoms): 9 s (180 k-points) and 15 s (400 k-points) on 16 vCPUs (AMD EPYC).", "Our DFT code, r²SCAN single point (18 atoms, 180 k-points): 15 s on 16 vCPUs (AMD EPYC).", "Together these used 10 vCPU-minutes."]}}